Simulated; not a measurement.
{"formula": "MgZn2Ga", "space_group": "P4/mmm", "property": "relaxed structure and formation energy", "method": {"name": "r²SCAN", "program": "dft", "known_error": "On alloys and other crystals with few anions or none in our tests, it missed measured formation enthalpies by 0.05 eV per atom and volumes by 1.5% on average. Its competing phases and elements may have used any of our builds. Put on one zero, their energies agreed within 0.13 meV per atom in nine of ten, but about one magnetic run in fifty ended in another state."}, "notes": ["A learned potential took the relaxation's first steps, and DFT finished it. No distortion of lower symmetry was looked for, except any that an order of spins or orbitals brings, so the crystal may be unstable against one.", "The hull is built from a list of measured and predicted phases of these elements, in the same method. Most of those were relaxed by a learned potential and then loosely by DFT, which in a few left the potential's cell as it was.", "The states at the Fermi level are averaged over about 0.1 eV.", "The formation energy is relative to hcp Mg, hcp Zn and α-Ga."], "structure": {"cell": {"a": 4.025, "c": 4.009}, "sites": [["Mg", "1a", 0, 0, 0], ["Zn", "2e", 0, 0.5, 0.5], ["Ga", "1c", 0.5, 0.5, 0]], "relaxed_in": "r²SCAN", "before_relaxation": {"source": "a calculated one from the Alexandria database", "space_group": "P4/mmm", "cell": {"a": 4.079, "c": 4.066}, "sites": [["Mg", "1a", 0, 0, 0], ["Zn", "2e", 0, 0.5, 0.5], ["Ga", "1c", 0.5, 0.5, 0]]}}, "values": {"formation_energy_eV_per_atom": -0.043, "energy_above_hull_meV_per_atom": 82, "cohesive_energy_eV_per_atom": 1.92, "band_gap_eV": 0.0, "states_at_fermi_level_per_eV_per_atom": 0.29, "unenhanced_sommerfeld_coefficient_mJ_per_K2_per_mol_of_atoms": 0.68, "density_g_per_cm3": 5.75, "volume_Å3_per_atom": 16.24, "magnetic_order": "none", "dimensions_of_bonding": 3, "is_polar": false, "nearest_neighbours_Å": {"Mg–Zn": 2.84, "Zn–Ga": 2.84}, "neighbours": {"Mg": "8 Zn at 2.84 Å and 4 Ga at 2.85 Å [cuboctahedron]", "Zn": "4 Mg at 2.84 Å, 4 Ga at 2.84 Å and 4 Zn at 2.85 Å [cuboctahedron]", "Ga": "8 Zn at 2.84 Å and 4 Mg at 2.85 Å [cuboctahedron]"}, "lowest_mixture_of_other_formulas": [{"formula": "Mg2Zn11", "space_group": "Pm-3", "share_of_atoms": 0.371, "formation_energy_eV_per_atom": -0.084, "structure_is_from": "the Materials Project"}, {"formula": "Mg2Ga5", "space_group": "I4/mmm", "share_of_atoms": 0.35, "formation_energy_eV_per_atom": -0.137, "structure_is_from": "the Materials Project"}, {"formula": "MgZn2", "space_group": "P6_3/mmc", "share_of_atoms": 0.279, "formation_energy_eV_per_atom": -0.165, "structure_is_from": "the Materials Project"}], "energy_above_that_mixture_meV_per_atom": 82}, "notes_on_the_results": {"notes": ["Another structure of this formula, one from Alexandria in space group Cmcm, lies 50 meV per atom below the crystal. That structure has a formation energy of −0.093 eV per atom and 16.8 Å³ per atom, and is listed with 8 atoms in its primitive cell. On its own mesh of k-points, that structure's gap is zero in r²SCAN.", "No lower state came from starting with parallel spins."]}, "run_times": {"relaxation_and_ground_state": ["The learned potential PET-MAD, first guess at the structure, which DFT may not use (4 atoms): 10 s on 4 vCPUs (AMD EPYC).", "r²SCAN single point, 4 runs (4 atoms): from 5 s (490 k-points, light settings) to 7 s (490 k-points, spin-polarised, light settings) on 4 vCPUs (AMD EPYC), summing to 26 s.", "r²SCAN relaxation (4 atoms, 588 k-points, 6 steps): 9 s on 4 vCPUs (AMD EPYC).", "r²SCAN relaxation (4 atoms, 3,168 k-points, 6 steps): 10 s on 16 vCPUs (AMD EPYC).", "r²SCAN single point with band energies (4 atoms, 686 k-points, bands at 292 k-points): 10 s on 4 vCPUs (AMD EPYC).", "Together these used 6.3 vCPU-minutes."]}}